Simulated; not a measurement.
{"formula": "TbCrO3", "space_group": "Pnma", "property": "Bader charges", "method": {"name": "r²SCAN+U (U = 1 eV on Cr), with Bader's analysis of the density", "program": "our DFT code", "known_error": "In our tests on ten compounds of lanthanides with 4f in the core, our DFT code's charge on the lanthanide was 0.03 to 0.08 e higher than VASP's, and no other element's differed by more."}, "notes": ["A Bader charge is not an oxidation state: in a salt it's usually smaller, and in an alloy it also counts how the atoms share the space.", "Our own script averages the atoms' charges, and gives any maximum of the density on a bond between two like atoms of a non-metal or metalloid to those atoms.", "The remaining notes are on the crystal's structure and ground state.", "Tb is calculated as trivalent, with its 4f electrons held in the core, so their moment and levels are left out. Its PAW file is pslibrary's, regenerated with an added f projector that was set by agreement with VASP.", "Tb's filled 4f level can really lie above the anions' bands, and narrow the gap greatly.", "In our tests on oxides, the gap in r²SCAN with a U missed measured ones by 0.5 eV on average, and was about as often too wide as too narrow.", "r²SCAN+U can choose the wrong magnetic order, or give one to a crystal that really has none."], "values": {"mean_charges_e": {"Tb": 2.19, "Cr": 1.85, "O": -1.35}, "mean_basin_volumes_Å3": {"Tb": 13.2, "Cr": 7.4, "O": 11.5}}, "structure": {"cell": {"a": 5.535, "b": 7.563, "c": 5.259}, "sites": [["Tb", "4c", 0.0659, 0.25, 0.4825], ["Cr", "4a", 0, 0, 0], ["O", "4c", 0.4669, 0.25, 0.6031], ["O", "8d", 0.1996, 0.553, 0.6953]], "relaxed_in": "r²SCAN+U (U = 1 eV on Cr)", "starting_structure": "a calculated one from the Materials Project"}, "ground_state": {"method": "r²SCAN+U", "program": "our DFT code", "energy_above_hull_meV_per_atom": 0, "magnetic_order_without_4f_moments": "antiferromagnetic"}, "run_times": {"this_property": ["Our DFT code, r²SCAN+U single point with Bader charges (20 atoms, 200 k-points, spin-polarised): 36 s on 16 vCPUs (AMD EPYC)."]}}